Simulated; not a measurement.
{"formula": "Ag5SbS4", "space_group": "Cmc2_1", "property": "the gap in a hybrid whose share of exact exchange follows the crystal's screening", "method": {"name": "a dielectric-dependent hybrid, starting from the crystal as relaxed in r²SCAN", "program": "dft", "run_in": "DD-r²SCANH with spin–orbit coupling", "in_general": "DD-r²SCANH is r²SCAN with a share 1/ε∞ of exact exchange at every range. Elements beyond Ni bring spin–orbit coupling, except beside some lanthanides. Zero-point motion, narrowing wide gaps by up to 1 eV, is omitted. Allowing for both, over 39 solids (Riemelmoser et al., 2026, Nat. Commun. 17, 8323) its mean error was 0.1 eV for gaps under 4.5 eV and 0.4 above. HSE06 rivals it only below 2 eV. The DFT code gives the permittivity and the levels, and our own scripts find the band edges among them.", "caveats": ["This hybrid has no fitted number, but its authors chose r²SCAN as its base by agreement with measured band gaps, and this crystal may have been among those compared."]}, "notes": ["The DFT code calculated the crystal as relaxed in r²SCAN, with no atom moved, in the dielectric-dependent hybrid DD-r²SCANH, which here is r²SCAN with 11.5% exact exchange at every range."], "structure": {"cell": {"a": 7.79, "b": 12.387, "c": 8.811}, "sites": [["Ag", "4a", 0, 0.1426, 0], ["Ag", "8b", 0.1927, 0.0592, 0.3485], ["Ag", "8b", 0.1845, 0.3776, 0.161], ["Sb", "4a", 0, 0.3267, 0.5645], ["S", "4a", 0, 0.0254, 0.6522], ["S", "4a", 0, 0.4843, 0.9713], ["S", "8b", 0.2318, 0.2659, 0.3974]], "relaxed_in": "r²SCAN", "starting_structure": "a measured one from the Crystallography Open Database"}, "values": {"band_gap_by_DD-r²SCANH_in_eV": 1.65, "excess_of_the_least_direct_gap_over_the_band_gap_by_DD-r²SCANH_in_eV": 0.01, "electronic_permittivity_by_r²SCAN": 8.71}, "notes_on_the_results": {"notes": ["That share is the inverse of the electronic permittivity, which by perturbation theory in r²SCAN is 8.71, the mean of the principal values 8.52, 8.57 and 9.05.", "Band gap in DD-r²SCANH, with spin–orbit coupling: 1.65 eV, indirect, from a point near k = (0, 0.17, 0) to Γ. At their nearest, the two edges' k-points lie 0.08 Å⁻¹ apart. The least direct gap is 1.67 eV, at Γ. Without the coupling the band gap is 1.68 eV. The change that the coupling makes was found on a coarser k-mesh. Here k is in the reciprocal axes of the conventional cell."]}, "run_times": {"this_calculation": ["r²SCAN DFPT permittivity and Born charges with their ground state (20 atoms, 60 k-points, further k-points of its own for the field's response): 3.0 min on 16 vCPUs (AMD EPYC).", "r²SCAN-based global hybrid single point with band energies, 2 runs (20 atoms): 2.4 min (16 k-points, bands at 3 k-points) and 6.0 min (45 k-points, bands at 5 k-points) on 16 vCPUs (AMD EPYC).", "r²SCAN+SOC single point with band energies (20 atoms, 16 k-points, with a search for the band edges over many further k-points): 33 s on 16 vCPUs (AMD EPYC).", "r²SCAN-based global hybrid+SOC single point with band energies (20 atoms, 16 k-points, bands at 1 k-point): 13 min on 16 vCPUs (Intel Xeon).", "Together these used 6.5 vCPU-hours."]}}